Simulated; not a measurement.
{"formula": "Fe3Al2Si", "space_group": "P6_3/mmc", "property": "plasma frequency and Fermi velocity", "method": {"name": "r²SCAN", "program": "The DFT code and BoltzTraP2 26.3.1", "known_error": "In our tests on 28 metals, its plasma frequencies missed the measured ones by 13% in the median and were mostly too high, most of all in the magnets Fe and FeSn, at 1.7 and 2.6 times the measured."}, "notes": ["BoltzTraP2 interpolated the bands from 280 irreducible k-points. The sums over the Fermi surface are at 300 K, without spin–orbit coupling. The plasma frequency is Drude's, unscreened. All electrons are taken to have one mean free path λ, which isn't calculated. Correlations that make electrons heavier are left out.", "These are the figures of the magnetic order that is given, and can change much with that order.", "The remaining notes are on the crystal's structure and ground state.", "r²SCAN can give a metal moments that are too large, or that the real one lacks, and can choose the wrong order."], "structure": {"cell": {"a": 4.834, "c": 7.405}, "sites": [["Fe", "6h", 0.1704, 0.3408, 0.25], ["Al", "4f", "1/3", "2/3", 0.5635], ["Si", "2a", 0, 0, 0]], "relaxed_in": "r²SCAN", "starting_structure": "a calculated one from the Alexandria database"}, "values": {"plasma_frequency_eV": 2.05, "rms_fermi_velocity_1e5_m_per_s": 2.37, "resistivity_times_mean_free_path_1e-16_ohm_m2": 30.3, "lowest_plasma_frequency_eV": 2.01, "highest_plasma_frequency_eV": 2.11, "resistivity_times_mean_free_path_along_best_axis_1e-16_ohm_m2": 27.6, "resistivity_times_mean_free_path_along_worst_axis_1e-16_ohm_m2": 37.9}, "ground_state": {"method": "r²SCAN", "program": "dft", "energy_above_hull_meV_per_atom": 0, "magnetic_order": "antiferromagnetic"}, "notes_on_the_results": {"notes": ["The plasma frequency is 2.01 eV in the ab plane and 2.11 along c, with a root mean square of 2.05. On their own k-mesh, these sums have 0.36 states per eV and atom at the Fermi level.", "The resistivity times λ is 27.6 × 10⁻¹⁶ Ω m² in the ab plane and 37.9 along c, with a harmonic mean of 30.3."]}, "run_times": {"this_property": ["r²SCAN single point with band energies, 5 runs (12 atoms, 700 k-points, spin-polarised): from 14 s (bands at 56 k-points) to 40 s (bands at 320 k-points) on 16 vCPUs (AMD EPYC), summing to 2.3 min.", "BoltzTraP2, band interpolation and Boltzmann transport, 3 runs (12 atoms): from 4 s (8 bands, 56 irreducible k-points) to 6 s (10 bands, 120 irreducible k-points) on 4 vCPUs (AMD EPYC), summing to 14 s.", "Together these used 37 vCPU-minutes."]}}